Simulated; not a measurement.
{"formula": "Sc6TeO12", "space_group": "R-3", "property": "lattice thermal conductivity", "of": {"temperature_K": 300}, "method": {"name": "the phonons' Boltzmann equation with three-phonon, four-phonon and isotope scattering, and wave-like tunnelling between branches, on forces from r²SCAN", "program": "The DFT code, phono3py 4.13 and FourPhonon 1.3, with our own scripts for the force constants", "known_error": "In our test of r²SCAN near 300 K on 44 crystals that are bonded in three dimensions, it lay typically 13% above single crystals' measured values and 50% above polycrystals', and one in ten was off by a factor of 2."}, "notes": ["The crystal is taken as perfectly ordered, and any mixing of its elements on one kind of site, as in a solid solution, would usually lower the conductivity, and greatly if their masses differ widely.", "The conductivity is a mean over directions, for the perfect lattice as it is at 0 K, whether or not that survives to this temperature.", "The force constants were fitted to the forces in 74 randomly displaced supercells, with Born charges found by perturbation theory with r²SCAN.", "The strongest bonds set the cubic forces' share, which says little of a loosely held atom.", "The carriers' medians are weighted by the heat that each mode carries, and that of the free path needn't be the product of the other two. These medians follow whichever modes still carry the heat, so more scattering can raise them.", "Branches are counted from the lowest at each wavevector.", "The phonons' mesh has 375 wavevectors, and a listed mode's share of the heat is that of all its equivalent wavevectors together. The modes nearest Γ also stand for the longer waves that the mesh misses, so their shares, and those of the lowest frequencies, depend on the mesh.", "Tunnelling between branches is in the conductivity, and is left out of the shares of the heat and of the medians.", "The grains' walls are taken to scatter every phonon. The values by axis within one grain have the bulk crystal's tunnelling.", "An element's sites are numbered in the order in which the structure lists them.", "Wavevectors q are in the reciprocal axes of the conventional cell. After ≡ comes the shortest equivalent one.", "The values leave out spin–orbit coupling.", "The remaining notes are on the crystal's structure and ground state.", "The gap in r²SCAN is typically 20 to 30% too narrow, by our tests."], "values": {"conductivity_W_per_m_K": 7.6, "conductivity_by_axis_W_per_m_K": {"a": 6.7, "b": 6.7, "c": 9.4}, "isotopically_pure_conductivity_W_per_m_K": 7.6, "conductivity_in_100_nm_grains_W_per_m_K": 4.9, "conductivity_by_axis_within_one_100_nm_grain_W_per_m_K": {"a": 4.5, "b": 4.5, "c": 5.8}, "frequency_below_which_heat_is_carried_in_100_nm_grains_cm-1": {"50%": 95, "90%": 304}, "percent_of_heat_by_the_lowest_three_branches_in_100_nm_grains": 70, "lattice_thermal_diffusivity_mm2_per_s": 2.8, "isochoric_heat_capacity_MJ_per_m3_K": 2.71, "heat_carriers": {"median_free_path_nm": 57, "median_speed_km_per_s": 4.4, "median_lifetime_ps": 11, "percent_of_heat_capacity_that_carries_half_the_heat": 0.47}, "frequency_below_which_heat_is_carried_cm-1": {"50%": 77, "90%": 238}, "percent_of_heat_by_frequency_cm-1": {"0 to 50": 25, "50 to 100": 43, "100 to 150": 16, "150 to 200": 4, "200 to 250": 3, "250 to 300": 3, "300 to 350": 2, "over 350": 5}, "percent_of_heat_by_branch": {"1": 21, "2": 37, "3": 23, "4": 2, "5": 1, "6": 1, "7 to 57": 15}, "modes_that_carry_the_most_heat": [{"branch": 2, "at": "q = (1/5, 0, 0)", "equivalent_wavevectors": 6, "frequency_cm-1": 40, "speed_km_per_s": 4.9, "lifetime_ps": 47, "percent_of_heat": 9.3}, {"branch": 3, "at": "q = (1/5, 0, 0)", "equivalent_wavevectors": 6, "frequency_cm-1": 64, "speed_km_per_s": 7.3, "lifetime_ps": 13, "percent_of_heat": 5.8}, {"branch": 2, "at": "q = (1/5, 0, 1/5)", "equivalent_wavevectors": 6, "frequency_cm-1": 54, "speed_km_per_s": 4.8, "lifetime_ps": 32, "percent_of_heat": 5.1}, {"branch": 3, "at": "q = (0, 1/5, 1/5)", "equivalent_wavevectors": 6, "frequency_cm-1": 93, "speed_km_per_s": 7.8, "lifetime_ps": 12, "percent_of_heat": 5.1}, {"branch": 1, "at": "q = (1/5, 0, 0)", "equivalent_wavevectors": 6, "frequency_cm-1": 32, "speed_km_per_s": 4.0, "lifetime_ps": 28, "percent_of_heat": 3.7}, {"branch": 3, "at": "q = (1/5, 0, 1/5)", "equivalent_wavevectors": 6, "frequency_cm-1": 87, "speed_km_per_s": 7.2, "lifetime_ps": 10, "percent_of_heat": 3.5}, {"branch": 2, "at": "q = (0, 0, 1/5)", "equivalent_wavevectors": 2, "frequency_cm-1": 36, "speed_km_per_s": 4.7, "lifetime_ps": 58, "percent_of_heat": 3.4}, {"branch": 1, "at": "q = (0, 0, 1/5)", "equivalent_wavevectors": 2, "frequency_cm-1": 36, "speed_km_per_s": 4.7, "lifetime_ps": 58, "percent_of_heat": 3.4}], "heat_capacity_weighted_anharmonic_linewidth_percent_of_frequency": 1.8, "cubic_forces_at_classical_thermal_displacements_percent_of_harmonic": 13, "four_phonon_percent_of_heat_carrying_phonons_scattering": 14, "tunnelling_percent_of_conductivity": 10}, "structure": {"cell": {"a": 9.253, "c": 8.734}, "sites": [["Sc", "18f", 0.0342, 0.2491, 0.64], ["Te", "3a", 0, 0, 0], ["O", "18f", 0.0252, 0.2182, 0.3959], ["O", "18f", 0.0286, 0.1881, 0.8821]], "relaxed_in": "r²SCAN", "starting_structure": "a calculated one from the Materials Cloud three-dimensional crystals database, as copied in the data set Massive Atomic Diversity"}, "ground_state": {"method": "r²SCAN", "program": "dft", "energy_above_hull_meV_per_atom": 0, "magnetic_order": "none"}, "notes_on_the_results": {"notes": ["The conductivity would be 16% higher without four-phonon scattering, and unchanged in the relaxation-time approximation.", "Our own correction for the longest sound waves, which phono3py's mesh samples poorly, gives 17% of the conductivity.", "Tunnelling isn't calculated again for the mean values without four-phonon scattering, with one isotope of each element and in grains, but is held at 0.73 W/(m K).", "By the fitted force constants, the lowest optical mode at Γ is 154 cm⁻¹, with 71% of its kinetic energy on Sc and 29% on O (23% on O2); and the lowest mode of the waves that double the cell, at q = (0, 1/2, 1) ≡ (1/2, 1/2, 0), is 81 cm⁻¹, moving the atoms mostly perpendicular to c, with 57% of its kinetic energy on Sc and 43% on O (27% on O2 and 16% on O1).", "A separate calculation of its harmonic spectrum, by frozen waves, found no imaginary mode at its own wavevectors."]}, "run_times": {"this_property": ["Drawing of randomly displaced supercells: 2 s on 4 vCPUs (Intel Xeon).", "r²SCAN single point, 66 runs: from 8 s (76 atoms, 4 k-points) to 29 s (95 atoms, 9 k-points) on 16 vCPUs (AMD EPYC), summing to 16 min.", "r²SCAN single point, 12 runs: from 15 s to 20 s (both of those: 57 atoms, 4 k-points) on 4 vCPUs (AMD EPYC), summing to 3.6 min.", "r²SCAN DFPT permittivity and Born charges with their ground state (19 atoms, 54 k-points, further k-points of its own for the field's response): 12 s on 16 vCPUs (AMD EPYC).", "phono3py and FourPhonon, phonon Boltzmann transport with three-phonon scattering and randomly sampled four-phonon processes, after a fit of force constants to given forces (19 atoms, 375 three-phonon q-points): 3.2 min on 16 vCPUs (Intel Xeon).", "Together these used 5.4 vCPU-hours."]}}